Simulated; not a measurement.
{"formula": "Rb2PdCl6", "space_group": "Fm-3m", "property": "surface energy and band edges", "of": {"face": "(1 1 0)", "termination": "2 Cl, with Rb2PdCl2 at 1.65 Å beneath it as cut"}, "method": {"name": "r²SCAN+rVV10 on a slab, with HSE06 for the band edges that are marked so", "program": "dft", "known_error": "In our tests on ten faces, ionisation energies were on average 0.4 eV off in HSE06 and 0.8 in r²SCAN, and up to 1.1 and 1.7 too low (MgO), and seven faces' affinities 0.3 and 0.4 eV off on average, and up to 0.9 and 1.2; the surface energy is untested."}, "notes": ["The band edges are the crystal's own, and leave out the face's states in the gap.", "The cut parts a slightly buckled plane of atoms, and a face that ends in the whole plane can have very different values.", "The cut breaks 17.7 Rb–Cl (3.46 Å) bonds per nm², for the two new faces together.", "The slab is bare and stoichiometric. A learned potential (PET-OMat) chose its cut and starting positions, from which r²SCAN+rVV10 relaxed it, with its middle held. A reconstruction may have been missed.", "The remaining notes are on the crystal's structure and ground state.", "In our tests on compounds of Rh, Ir, Pd, Pt or Au with oxygen or a halogen, the gap in r²SCAN+rVV10 was typically 30 to 50% narrower than HSE06's, which may itself be too wide."], "values": {"surface_energy_J_per_m2": 0.24, "ionisation_energy_eV": 7.53, "electron_affinity_eV": 6.2, "ionisation_energy_hse06_eV": 8.14, "electron_affinity_hse06_eV": 5.88, "gap_at_face_eV": 1.13, "filled_surface_states_above_valence_top_eV": 0.19, "tensile_surface_stress_averaged_over_directions_N_per_m": 0.0, "outer_atoms_move_out_from_slab_middle_A": {"Cl": -0.04}}, "structure": {"cell": {"a": 9.789}, "sites": [["Rb", "8c", 0.25, 0.25, 0.25], ["Pd", "4a", 0, 0, 0], ["Cl", "24e", 0.238, 0, 0]], "relaxed_in": "r²SCAN+rVV10", "starting_structure": "a calculated one from the Materials Project", "slab": {"atoms": 45, "thickness_A": 17.3, "surface_cell": {"a": 6.92, "b": 9.79, "gamma": 90.0}}}, "ground_state": {"method": "r²SCAN+rVV10", "program": "dft", "energy_above_hull_meV_per_atom": 0, "magnetic_order": "none"}, "run_times": {"this_property": ["The learned potential PET-OMat, first guess at the structure, which DFT may not use (9 atoms): 9 s on 4 vCPUs (Intel Xeon).", "The learned potential PET-OMat, screening and relaxations of candidate slabs, 3 runs (at most 128 atoms): from 29 s (1 face) to 4.0 min (8 faces) on 16 vCPUs (AMD EPYC), summing to 5.3 min.", "r²SCAN+rVV10 relaxation in a fixed cell, 6 runs (cell with vacuum): from 7 s (36 atoms, 9 k-points, 2 steps) to 38 s (45 atoms, 9 k-points, 4 steps) on 16 vCPUs, summing to 2.3 min.", "r²SCAN+rVV10 single point, 8 runs: from 8 s (9 atoms, 45 k-points) to 36 s (27 atoms, 9 k-points, cell with vacuum) on 4 vCPUs (Intel Xeon), summing to 3.1 min.", "r²SCAN+rVV10 single point, 4 runs (cell with vacuum): from 18 s (45 atoms, 9 k-points) to 62 s (72 atoms, 9 k-points) on 16 vCPUs, summing to 2.1 min.", "r²SCAN+rVV10 single point with band energies, 3 runs (9 k-points, cell with vacuum): from 14 s (36 atoms, bands at 7 k-points) to 92 s (72 atoms, bands at 15 k-points) on 16 vCPUs (Intel Xeon), summing to 2.7 min.", "r²SCAN+rVV10 single point with band energies, 2 runs (9 atoms, bands at 1 k-point): 6 s (3×3×3 k-mesh) and 7 s (4×4×4 k-mesh) on 4 vCPUs (Intel Xeon).", "HSE06 single point (9 atoms, 4×4×4 k-mesh): 11 s on 16 vCPUs (AMD EPYC).", "HSE06 single point, 3 runs (cell with vacuum): from 31 s (27 atoms, 4 k-points) to 69 s (45 atoms, 2 k-points) on 16 vCPUs (Intel Xeon), summing to 2.4 min.", "Together these used 4.3 vCPU-hours.", "These runs were for 3 cuts of its faces together."]}}